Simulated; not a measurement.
{"formula": "Sc2PdAg", "space_group": "P4/mmm", "property": "surface energy and work function", "of": {"face": "(1 0 0)", "termination": "half a plane of Sc, with PdAg at 1.67 Å beneath it as cut"}, "method": {"name": "r²SCAN on a slab", "program": "dft", "known_error": "In our r²SCAN tests, work functions were 0.2 eV too low on average and up to 0.7 (37 faces of 16 crystals), and five elements' mean surface energies within 21% of measurement; compounds' are untested."}, "notes": ["The surface stress is rough: in our test on one face of a metal, it went from 0.8 to 1.9 N/m with the mesh and the thickness.", "The cut leaves half of one plane on each side, and a face that ends in a whole plane can have very different values.", "The slab is bare and stoichiometric. A learned potential (PET-OMat) chose its cut and starting positions, from which r²SCAN relaxed it. A reconstruction may have been missed, and no other thickness was tried."], "caution": "The crystal's structure or ground state is in some doubt; see the notes after the results.", "values": {"surface_energy_J_per_m2": 1.59, "work_function_eV": 3.1, "tensile_surface_stress_averaged_over_directions_N_per_m": 0.6, "outer_atoms_move_out_from_slab_middle_A": {"Sc": -0.24}}, "structure": {"cell": {"a": 3.34, "c": 6.771}, "sites": [["Sc", "2g", 0, 0, 0.2378], ["Pd", "1c", 0.5, 0.5, 0], ["Ag", "1d", 0.5, 0.5, 0.5]], "relaxed_in": "r²SCAN", "starting_structure": "a calculated one, made by putting other elements into a structure from the Materials Project or the Crystallography Open Database and relaxing it with the learned potential PET-OMat", "slab": {"atoms": 40, "thickness_A": 16.7, "surface_cell": {"a": 3.34, "b": 13.54, "gamma": 90.0}}}, "ground_state": {"method": "r²SCAN", "program": "dft", "energy_above_hull_meV_per_atom": 3, "magnetic_order": "none"}, "notes_on_the_results": {"notes": ["The cut breaks 17.7 Sc–Ag (2.95 Å), 17.7 Sc–Pd (2.86 Å), 13.3 Sc–Sc (3.22 to 3.34 Å), 4.4 Ag–Ag (3.34 Å) and 4.4 Pd–Pd (3.34 Å) bonds per nm², for the two new faces together.", "Another cut of this face gives 1.49 J/m², as the mean of its two sides.", "The remaining notes are on the crystal's structure and ground state.", "Learned potentials relaxed some other structures of this formula and put them higher, and DFT didn't calculate them, so one may still be lower."]}, "run_times": {"this_property": ["The learned potential PET-OMat, first guess at the structure, which DFT may not use (4 atoms): 8 s on 4 vCPUs (Intel Xeon).", "The learned potential PET-OMat, screening and relaxations of candidate slabs, 4 runs (at most 112 atoms): from 23 s (1 face) to 2.3 min (14 faces) on 16 vCPUs (AMD EPYC), summing to 3.6 min.", "r²SCAN relaxation in a fixed cell, 3 runs (cell with vacuum): from 29 s (28 atoms, 44 k-points, 4 steps) to 68 s (40 atoms, 33 k-points, 5 steps) on 16 vCPUs, summing to 2.2 min.", "r²SCAN relaxation in a fixed cell (8 atoms, 121 k-points, cell with vacuum, 5 steps): 51 s on 4 vCPUs (Intel Xeon).", "r²SCAN single point, 3 runs (cell with vacuum): from 31 s (20 atoms, 136 k-points) to 57 s (28 atoms, 102 k-points) on 16 vCPUs, summing to 2.3 min.", "r²SCAN single point, 5 runs: from 18 s (4 atoms, 2,720 k-points) to 31 s (8 atoms, 1,360 k-points) on 4 vCPUs, summing to 2.0 min.", "Together these used 2.4 vCPU-hours.", "These runs were for 4 cuts of its faces together."]}}